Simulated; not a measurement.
{"formula": "Cs4Rb3AgF8", "space_group": "C2/m", "property": "spin–orbit splittings at the band edges", "method": {"name": "r²SCAN with spin–orbit coupling", "program": "dft", "known_error": "In our tests on 11 semiconductors with no atom heavier than tellurium, r²SCAN's split-off energies were typically 5% under the measured ones (in Carrier and Wei, arXiv:cond-mat/0403409), while its gaps are usually too narrow, and its spin splittings have had only one test against measurement (Sakano et al., arXiv:1205.3005)."}, "notes": ["The bands, and so the gap, were made self-consistent with spin–orbit coupling, with no atom moved.", "The crystal has an inversion, which with time reversal keeps every level twofold, so no band's spins are split.", "Coordinates of k are in the reciprocal axes of the conventional cell.", "The remaining notes are on the crystal's structure and ground state.", "r²SCAN puts Cu's and Ag's filled d levels too high, so such a compound's gap is typically 1 to 2 eV too narrow, and can close."], "structure": {"cell": {"a": 14.088, "b": 8.043, "c": 8.063, "beta": 124.55}, "sites": [["Cs", "2a", 0, 0, 0], ["Cs", "2b", 0, 0.5, 0], ["Cs", "4f", 0.25, 0.25, 0.5], ["Rb", "2c", 0, 0, 0.5], ["Rb", "4e", 0.25, 0.25, 0], ["Ag", "2d", 0, 0.5, 0.5], ["F", "4i", 0.2471, 0, 0.2349], ["F", "4i", 0.2436, 0, 0.7561], ["F", "8j", 0.0056, 0.2714, 0.7231]], "relaxed_in": "r²SCAN", "starting_structure": "a calculated one from the Alexandria database"}, "values": {"r²SCAN_gap_without_the_coupling_eV": 3.7, "r²SCAN_gap_with_the_coupling_eV": 3.65, "valence_top_at": "zone-boundary point k = (0, 0, 0.5)", "conduction_bottom_at": "Γ", "valence_spin_splitting_meV": 0, "valence_spin_splitting_coefficient_α_eV_Å": 0, "conduction_spin_splitting_meV": 0, "conduction_spin_splitting_coefficient_α_eV_Å": 0}, "ground_state": {"method": "r²SCAN", "program": "dft", "energy_above_hull_meV_per_atom": 48, "magnetic_order": "none"}, "notes_on_the_results": {"notes": ["Without the coupling, neither edge is a threefold level that lies clear of the other bands, so no split-off energy is given."]}, "run_times": {"this_property": ["r²SCAN+SOC single point with band energies (16 atoms, 3×3×3 k-mesh, with a search for the band edges over many further k-points): 31 s on 16 vCPUs (Intel Xeon)."]}}